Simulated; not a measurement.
{"what": "The least recoil energy that knocks SiBr off a surface, as in sputtering and in the ion step of plasma atomic layer etching", "surface": "Si(100)-(2×1), with one H on each dimer atom, then modified (H replaced by Br: 8 in the cell, or 6.8 per nm²)", "kick": "It's given to the group SiBr, led by its Si, along the outward normal. All its atoms get the same velocity, whereas a real collision usually hits one. Of a recoil of the Si alone, only 26% would be the motion of the group as a whole, so its threshold could be quite different.", "series": "Other records change the material, its ending, the modifier, its coverage, the kicked atoms or the angle.", "method": "Born–Oppenheimer molecular dynamics in plane-wave PAW DFT, with r²SCAN in VASP, a cutoff of 400 eV and no dipole correction. It has a shifted 2×2 mesh, Gaussian smearing of 0.08 eV, whose free energy it follows, and the PAW files Br, H and Si.", "search": "The kicked atoms are given one common velocity, and the rest start still, at 0 K. Velocity Verlet moves them on VASP's forces, with no thermostat and a time step that keeps each move under about 0.1 Å. As bonds stretch, the electrons are solved again from spin-polarised starts, and a lower state is taken. A trial near the threshold then goes back to about where that state became the lower. The energy that it still gains is added to the outward motion of the kicked atoms and their ligands. A trial ends once the leading atom has turned back, or has come clear, with whatever it carries, by 2.5 Å more than the covalent radii's sum and at least 4 Å, or by 0.8 Å less once it's over the whole slab and pulled by under 0.2 eV/Å. One that does neither in 1.6 ps or 700 steps, or that nears the slab's next image, counts as not leaving. One that is clear counts as leaving if it has energy to spare. That is its kinetic energy along the normal, less the binding that remains and the numerical drift of the total energy, of which a hot molecule, or one with atoms that weren't kicked, is charged only its rise's share. The binding comes from the slab and the fragment calculated apart, each neutral and as it stands. Kicks are tried until one that takes it off and one that doesn't lie within 6%. That assumes that a stronger kick never does less, which can fail where the atom runs into others or can take them with it. Where that seemed likely, a weaker kick was tried too.", "limits": "This is one site and one direction, and counts only the first flight. What leaves is taken to be neutral, and the electrons stay in their lowest state that was found. Their total spin is free to change, which a real flight may be too quick for, and would then cost more. There are no vibrations, which would spread the threshold, and no spin–orbit coupling, which would lower it for a heavy open-shell atom. It isn't the ion energy at which sputtering begins, since an ion passes on only part of its energy, and that has to be turned outwards.", "check_against_measurements": "Three thresholds in r²SCAN were checked against electron-beam damage. A threshold's largest part is the energy to free an atom, which was checked by 24 elements' cohesive energies, without zero-point or spin–orbit terms. In r²SCAN those are a mean of 0.36 eV (6%) off, and the differences between elements 0.51 eV (25%), of which 94% have the right sign. The three thresholds meet the marks that were set beforehand, but those differences miss theirs, of 20%, so a comparison between elemental solids is rough. Si's own cohesive energy is 4.67 eV, 0.2% over its sublimation enthalpy at 298 K (CODATA, 1989). Its bonds to other elements weren't checked.", "slab": "Br₈H₁₆Si₅₆, over 118 Å². The slab was cut from the bulk crystal, with 7 atomic layers and an H-capped back. The lowest 2 layers and their H are held. Of the surface before its modification: This is the flat monohydride, whereas a wafer that was last cleaned in HF is rougher and richer in H. The modified layer is the lowest, in r²SCAN+rVV10 in our DFT code, of those that learned potentials proposed after 9,938 trial structures. A plasma leaves a layer that is less ordered, and often thicker. Its lattice is r²SCAN+rVV10's, from our DFT code. Its free atoms were relaxed in r²SCAN in VASP, to a largest force of 0.04 eV/Å.", "threshold_in_r²SCAN": {"eV": 16.0, "between_eV": [15.56, 16.44], "found": "as the middle of those two kicks, to within 2.8%", "the_Si_leaves_just_above_it_as": "SiBr", "ratio_to_the_frozen_removal_energy": 2.6}, "doubts": ["Some of these results are doubtful; see the notes after them."], "the_kicked_atoms": {"about": "In r²SCAN, before the kick. Bonds are judged by distance, up to 1.25 times the covalent radii's sum, but none is counted between a compound's cations, and only one for an H on a non-metal. Bader's charges scatter by about 0.1 e between like atoms, and divide a bond between the host's own atoms unreliably.", "kicked_mass_Da": 108.0, "depth_of_the_Si_under_the_highest_atom_Å": 2.1, "bonds_to_the_rest_Å": {"Si–Si": [2.35, 2.35, 2.42]}, "bonds_within_the_group_Å": {"Si–Br": [2.22]}, "Bader_charges_e": {"the_kicked_Si": 0.59, "the_whole_group": -0.06, "mean_of_the_atoms_that_hold_it": {"Si": 0.21}}, "the_slab's_gap_on_these_k_points_eV": 1.52}, "frozen_removal_energy": {"about": "The energy to take the kicked atoms far away with every atom frozen, theirs and the slab's, as single points on the r²SCAN structure. The slab and the free atoms are each neutral, and each the lowest that a few starting spins led to. The other methods start from r²SCAN's electronic states, and only rVV10 has long-range dispersion. Nothing relaxes, so it's more than a desorption energy.", "eV": {"r²SCAN": 6.16, "r²SCAN+rVV10": 6.47, "PBEsol": 6.11, "RPBE": 5.21, "HSE06": 6.18}, "the_methods": "agree that it costs energy", "spread_eV": 1.26, "spread_%_of_r²SCAN's": 20.4, "moments_in_r²SCAN_μB": {"free SiBr": 1, "the slab that is left": 1.0}}, "trials_in_r²SCAN": [{"kick_eV": 8.918, "outcome": "the Si turned back", "kicked_atoms_that_tore_off_the_Si": ["Br"], "after_fs": 87, "steps_calculated": 33, "highest_rise_of_the_group's_centre_Å": 2.31, "gained_by_changes_of_spin_state_eV": 0.01, "drift_of_the_total_energy_%_of_the_kick": 0.4}, {"kick_eV": 11.15, "outcome": "the Si turned back", "kicked_atoms_that_tore_off_the_Si": ["Br"], "after_fs": 80, "steps_calculated": 43, "highest_rise_of_the_group's_centre_Å": 2.54, "gained_by_changes_of_spin_state_eV": 0.01, "drift_of_the_total_energy_%_of_the_kick": 0.3}, {"kick_eV": 13.94, "outcome": "the Si turned back", "kicked_atoms_that_tore_off_the_Si": ["Br"], "others_that_flew_clear_and_were_taken_out": ["Br, with 6.19 eV along the normal"], "after_fs": 83, "steps_calculated": 53, "highest_rise_of_the_group's_centre_Å": 3.07, "gained_by_changes_of_spin_state_eV": 0.03, "drift_of_the_total_energy_%_of_the_kick": 0.3}, {"kick_eV": 15.56, "outcome": "the Si turned back", "kicked_atoms_that_tore_off_the_Si": ["Br"], "others_that_flew_clear_and_were_taken_out": ["Br, with 6.48 eV along the normal"], "after_fs": 98, "steps_calculated": 50, "highest_rise_of_the_group's_centre_Å": 3.53, "gained_by_changes_of_spin_state_eV": 0.02, "drift_of_the_total_energy_%_of_the_kick": 0.4}, {"kick_eV": 16.44, "outcome": "SiBr leaves", "after_fs": 139, "steps_calculated": 82, "highest_rise_of_the_group's_centre_Å": 5.54, "kinetic_energy_along_the_normal_eV": 6.37, "binding_that_remains_eV": 0.19, "spare_eV": 6.09, "gained_by_changes_of_spin_state_eV": 0.03, "drift_of_the_total_energy_%_of_the_kick": 0.7}, {"kick_eV": 17.36, "outcome": "SiBr leaves", "after_fs": 112, "steps_calculated": 73, "highest_rise_of_the_group's_centre_Å": 4.88, "kinetic_energy_along_the_normal_eV": 8.24, "binding_that_remains_eV": 0.16, "spare_eV": 8.0, "gained_by_changes_of_spin_state_eV": 0.02, "drift_of_the_total_energy_%_of_the_kick": 0.6}, {"kick_eV": 21.61, "outcome": "SiBr leaves", "after_fs": 86, "steps_calculated": 64, "highest_rise_of_the_group's_centre_Å": 4.57, "kinetic_energy_along_the_normal_eV": 13.44, "binding_that_remains_eV": 0.22, "spare_eV": 13.28, "gained_by_changes_of_spin_state_eV": 0.05, "drift_of_the_total_energy_%_of_the_kick": -0.4}], "the_slowest_flight_that_left": {"about": "In r²SCAN, after the kick of 16.44 eV. The rise, the kinetic energy and the pull are along the normal, for the centre of mass of the kicked atoms with any ligands that hung on them, less any that have broken away. Their moment is that within the PAW spheres, which hold only part of it.", "columns": ["fs", "rise_Å", "kinetic_energy_eV", "the_cell's_potential_energy_eV", "pull_back_eV_per_Å", "moment_μB"], "rows": [[9.62, 0.52, 15.48, 0.92, 3.37, 0.0], [19.75, 1.03, 13.36, 2.69, 4.61, 0.0], [30.22, 1.52, 11.11, 4.42, 4.14, 0.0], [43.05, 2.07, 9.71, 5.61, 2.01, 0.22], [54.62, 2.54, 8.86, 6.5, 1.72, 0.14], [66.84, 3.02, 8.04, 7.49, 1.72, 0.12], [82.05, 3.58, 7.22, 8.55, 1.15, 0.22], [96.02, 4.07, 6.76, 9.18, 0.71, 0.28], [110.94, 4.58, 6.51, 9.4, 0.29, 0.17], [123.7, 5.02, 6.42, 9.27, 0.14, 0.18], [139.19, 5.54, 6.37, 8.91, 0.09, 0.22]], "hardest_pull_eV_per_Å": 4.71, "at_a_rise_of_Å": 1.28, "as_SiBr_comes_clear": {"angle_from_the_normal_deg": 7, "kinetic_energy_of_its_sideways_motion_eV": 0.09, "kinetic_energy_of_its_rotation_and_vibration_eV": 0.25, "kinetic_energy_of_the_slab_eV": 0.94, "largest_move_of_an_atom_of_the_slab_Å": 0.48}}, "tests_of_the_method": {"The frozen removal energy in r²SCAN on a Γ-centred 3×3 mesh": {"eV": 6.16, "difference_eV": 0.0, "difference_%": 0.0}, "The frozen removal energy in r²SCAN with harder or semicore PAW files at 600 eV": {"eV": 6.16, "difference_eV": 0.0, "difference_%": 0.0}}, "structure": {"about": "In Å, with atoms counted from 0.", "cell": [[10.872, 0.0, 0.0], [0.0, 10.872, 0.0], [0.0, 0.0, 25.0]], "symbols": ["Si", "Si", "Si", "Si", "Si", "Si", "Si", "Si", "Si", "Si", "Si", "Si", "Si", "Si", "Si", "Si", "H", "H", "H", "H", "H", "H", "H", "H", "H", "H", "H", "H", "H", "H", "H", "H", "Si", "Si", "Si", "Si", "Si", "Si", "Si", "Si", "Si", "Si", "Si", "Si", "Si", "Si", "Si", "Si", "Si", "Si", "Si", "Si", "Si", "Si", "Si", "Si", "Si", "Si", "Si", "Si", "Si", "Si", "Si", "Si", "Si", "Si", "Si", "Si", "Si", "Si", "Si", "Si", "Br", "Br", "Br", "Br", "Br", "Br", "Br", "Br"], "positions": [[5.436, 5.436, 2.928], [8.154, 8.154, 2.928], [5.436, 0.0, 2.928], [8.154, 2.718, 2.928], [0.0, 5.436, 2.928], [2.718, 8.154, 2.928], [0.0, 0.0, 2.928], [2.718, 2.718, 2.928], [9.513, 6.795, 4.287], [1.359, 9.513, 4.287], [9.513, 1.359, 4.287], [1.359, 4.077, 4.287], [4.077, 6.795, 4.287], [6.795, 9.513, 4.287], [4.077, 1.359, 4.287], [6.795, 4.077, 4.287], [4.63, 4.63, 2.006], [6.242, 6.242, 2.006], [7.348, 7.348, 2.006], [8.959, 8.959, 2.006], [4.632, 10.068, 2.0], [6.239, 0.804, 2.0], [7.35, 1.914, 2.0], [8.957, 3.522, 2.0], [0.804, 6.239, 2.0], [10.068, 4.632, 2.0], [3.522, 8.957, 2.0], [1.914, 7.35, 2.0], [0.806, 0.806, 2.006], [10.066, 10.066, 2.006], [1.912, 1.912, 2.006], [3.524, 3.524, 2.006], [8.175, 5.414, 5.644], [0.022, 8.132, 5.644], [8.131, 0.022, 5.643], [10.849, 2.74, 5.643], [2.696, 5.458, 5.643], [5.414, 8.176, 5.643], [2.74, 10.85, 5.644], [5.458, 2.696, 5.644], [1.359, 6.794, 7.078], [4.077, 9.512, 7.078], [1.359, 1.36, 6.921], [4.077, 4.078, 6.922], [6.794, 6.795, 6.922], [9.512, 9.513, 6.921], [6.796, 1.359, 7.078], [9.513, 4.077, 7.078], [0.0, 5.435, 8.476], [2.718, 8.153, 8.474], [-0.001, 0.001, 8.24], [2.718, 2.719, 8.241], [5.435, 5.437, 8.243], [8.152, 8.155, 8.243], [5.437, 0.0, 8.474], [8.154, 2.718, 8.476], [4.143, 6.73, 9.726], [6.859, 9.446, 9.726], [4.011, 1.425, 9.721], [6.729, 4.142, 9.722], [9.446, 6.86, 9.722], [1.292, 9.579, 9.72], [9.579, 1.292, 9.724], [1.426, 4.01, 9.725], [3.224, 4.931, 10.934], [5.941, 7.649, 10.938], [2.215, 0.502, 10.93], [4.931, 3.221, 10.931], [7.649, 5.94, 10.932], [10.367, 8.658, 10.931], [8.659, 10.365, 10.934], [0.507, 2.21, 10.933], [2.739, -0.021, 13.023], [8.172, 5.418, 13.027], [-0.006, 2.725, 13.032], [13.582, 5.448, 13.031], [8.145, 10.881, 13.032], [5.45, 2.702, 13.027], [5.436, 8.158, 13.042], [10.889, 8.139, 13.026]], "held_atoms": [0, 1, 2, 3, 4, 5, 6, 7, 8, 9, 10, 11, 12, 13, 14, 15, 16, 17, 18, 19, 20, 21, 22, 23, 24, 25, 26, 27, 28, 29, 30, 31], "kicked_atoms": [65, 78], "direction_of_the_kick": [0, 0, 1], "moves_of_over_0.2_Å_by_the_end_of_the_trial_at_16.44_eV": {"Si 56": [0.26, 0.39, 0.09], "Si 57": [-0.39, -0.26, 0.09], "Si 59": [0.04, 0.13, 0.21], "Si 60": [-0.13, -0.03, 0.21], "Si 64": [0.15, 0.24, 0.11], "Si 65": [-0.02, 0.02, 4.51], "Si 68": [0.09, -0.09, 0.42], "Si 70": [-0.24, -0.15, 0.11], "Br 73": [0.2, -0.2, 0.36], "Br 78": [0.28, -0.28, 5.9]}}, "notes_on_the_results": {"doubts": ["A kick of 8.918 eV already tears Br off the Si, which stays. So the kick that the Si needs doesn't show how strongly it's held."]}, "run_times": ["r²SCAN relaxation in VASP (80 atoms): 175 s on 32 vCPUs (Intel Xeon).", "single point in VASP (r²SCAN), 9 runs (78 to 80 atoms): 93 to 759 s each on 32 vCPUs (AMD EPYC).", "single points of a free atom or molecule in VASP, in several spin states (r²SCAN), 5 runs (2 atoms): 49 to 149 s each on 16 vCPUs (AMD EPYC, Intel Xeon).", "a leg of a r²SCAN trajectory in VASP, 14 runs (80 atoms): 1,186 to 4,826 s each on 32 vCPUs (AMD EPYC, Intel Xeon).", "single points in VASP (r²SCAN, r²SCAN+rVV10, PBEsol, RPBE), 2 runs (78 to 80 atoms): 148 to 558 s each on 32 vCPUs (AMD EPYC, Intel Xeon).", "single points of a free atom or molecule in VASP, in several spin states (r²SCAN, r²SCAN+rVV10, PBEsol, RPBE) (2 atoms): 88 s on 16 vCPUs (AMD EPYC).", "r²SCAN single point in VASP, with Bader's charges by critic2 (80 atoms): 99 s on 32 vCPUs (AMD EPYC).", "single points in VASP (r²SCAN, HSE06), 2 runs (78 to 80 atoms): 714 to 2,894 s each on 32 vCPUs (Intel Xeon).", "single points of a free atom or molecule in VASP, in several spin states (r²SCAN, HSE06) (2 atoms): 61 s on 16 vCPUs (AMD EPYC)."]}